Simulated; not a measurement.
{"formula": "ZrSn3F10", "space_group": "Cmcm", "property": "Mössbauer parameters", "of": {"nucleus": "119Sn"}, "method": {"name": "r²SCAN", "program": "dft", "known_error": "In our tests its isomer shifts missed 27 measured ones by 0.12 mm/s on average, and its splittings were typically a quarter off, and too large for tin(II)."}, "notes": ["The parameters are for atoms at rest. Velocities are for the γ ray of 23.87 keV. The splitting has the sign of eQVzz, for the excited level's tabulated quadrupole moment Q of −132 mb (Stone, IAEA, INDC(NDS)-0833, 2021). A site's number counts its element's sites in the structure's order.", "The isomer shift is against CaSnO₃ or SnO₂, from the density at the nucleus by a straight line that is fitted to the measured shifts of 27 sites. How well it ranks similar crystals hasn't been tested.", "Spin–orbit coupling is left out, which can move the gradients at and beside Sn. In our tests it moved some heavy elements' by next to nothing, and Bi's in Bi₂Se₃ by over half.", "The remaining notes are on the crystal's structure and ground state.", "The gap of a halide in r²SCAN is typically 25 to 35% too narrow, by our tests."], "structure": {"cell": {"a": 11.414, "b": 12.506, "c": 5.846}, "sites": [["Zr", "4c", 0, 0.1822, 0.25], ["Sn", "4c", 0, 0.6359, 0.25], ["Sn", "8g", 0.2173, 0.9127, 0.25], ["F", "8e", 0.3292, 0, 0], ["F", "8f", 0, 0.1008, 0.5426], ["F", "8g", 0.1582, 0.0861, 0.25], ["F", "16h", 0.109, 0.2804, 0.0284]], "relaxed_in": "r²SCAN", "starting_structure": "a guess, made by putting other elements into another crystal's structure, and relaxing or resizing it with learned potentials"}, "values": {"sites": {"Sn1": {"isomer_shift_mm_per_s": 4.19, "quadrupole_splitting_mm_per_s": -0.45, "Vzz_1e21_V_per_m2": 5.42, "asymmetry": 0.0, "Vzz_axis": "along a"}, "Sn2": {"isomer_shift_mm_per_s": 4.25, "quadrupole_splitting_mm_per_s": 1.19, "Vzz_1e21_V_per_m2": -14.2, "asymmetry": 0.24, "Vzz_axis": "at 46° to its shortest bond (to F)"}}, "mean_isomer_shift_mm_per_s": 4.23}, "ground_state": {"method": "r²SCAN", "program": "dft", "energy_above_hull_meV_per_atom": 68, "magnetic_order": "none"}, "notes_on_the_results": {"notes": ["By Löwdin's projections, Sn1's valence shell holds 1.88 s and 0.94 p electrons, of which the p orbital along the axis of Vzz holds 0.28 electrons, and the two across it 0.33 each on average; Sn2's valence shell holds 1.87 s and 0.96 p electrons, of which the p orbital along the axis of Vzz holds 0.40 electrons, and the two across it 0.28 each on average. These counts move charge from anions to cations, so they compare only between sites with like neighbours, and to about 0.03 electron. In our tests an imbalance of under 0.2 electron followed the gradient poorly. In a few test crystals an s electron was worth about +3.6 mm/s of shift, and a p electron −0.4."]}, "run_times": {"this_property": ["r²SCAN single point with electric field gradients (28 atoms, 120 k-points): 11 s on 16 vCPUs (AMD EPYC).", "r²SCAN single point (28 atoms, 120 k-points): 16 s on 16 vCPUs (AMD EPYC).", "Together these used 7.2 vCPU-minutes."]}}